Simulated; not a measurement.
{"formula": "LaInO3", "space_group": "R-3c", "property": "effective masses", "method": {"name": "r²SCAN without spin–orbit coupling or phonons, as the bare bands' conductivity masses, averaged over each edge's carriers at 300 K", "program": "The DFT code and BoltzTraP2 26.3.1", "known_error": "In our tests against HSE06 with spin–orbit coupling, r²SCAN's mean masses were 8% off for the electrons of 12 semiconductors and 13% off for the holes of nine, which were mostly too light."}, "notes": ["A carrier's mass is the harmonic mean over directions.", "The distance to the next band is the least at one k-point, among the states within 0.1 eV of the edge.", "The remaining notes are on the crystal's structure and ground state.", "The gap in r²SCAN is typically 20 to 30% too narrow, by our tests."], "structure": {"cell": {"a": 5.891, "c": 14.05}, "sites": [["La", "6a", 0, 0, 0.25], ["In", "6b", 0, 0, 0], ["O", "18e", 0.3977, 0, 0.25]], "relaxed_in": "r²SCAN", "starting_structure": "a guess, made by putting other elements into a known structure and scaling its cell"}, "values": {"electron_mass_mₑ": 0.52, "electron_masses_by_direction_mₑ": {"in the ab plane": 0.6, "along c": 0.41}, "electron_density_of_states_mass_mₑ": 0.52, "effective_density_of_conduction_states_at_300_K_per_cm3": 9.4e+18, "conduction_bottom_at": "Γ", "distance_to_the_next_conduction_band_eV": 0.73, "hole_mass_mₑ": 1.5, "hole_masses_by_direction_mₑ": {"in the ab plane": 1.7, "along c": 1.1}, "hole_density_of_states_mass_mₑ": 6.3, "effective_density_of_valence_states_at_300_K_per_cm3": 4e+20, "valence_top_at": "Γ", "distance_to_the_next_valence_band_eV": 0.0}, "ground_state": {"method": "r²SCAN", "program": "dft", "energy_above_hull_meV_per_atom": 40, "magnetic_order": "none"}, "notes_on_the_results": {"notes": ["Two bands meet at the valence top.", "The remaining notes are on the crystal's structure and ground state.", "The crystal lies 40 meV per atom above another structure of this formula, a measured one (COD 2013696) in space group Pnma."]}, "run_times": {"this_property": ["r²SCAN single point with band energies, 3 runs (10 atoms, 4×4×4 k-mesh): from 6 s (bands at 1 k-point) to 14 s (bands at 135 k-points) on 4 vCPUs (AMD EPYC), summing to 30 s.", "r²SCAN single point with band energies, 4 runs (10 atoms, 4×4×4 k-mesh): from 9 s (bands at 320 k-points) to 11 s (bands at 263 k-points) on 16 vCPUs (AMD EPYC), summing to 40 s.", "BoltzTraP2, band interpolation and Boltzmann transport (10 atoms, 4 bands, 667 irreducible k-points): 23 s on 4 vCPUs (Intel Xeon).", "Together these used 14 vCPU-minutes."]}}